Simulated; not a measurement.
{"film": "amorphous In–Ga–Zn oxide (In:Ga:Zn = 1:3:2)", "defect": "one added H", "method": "Plane-wave PAW DFT in VASP 6.6.1, with the potentials In_d, Ga_d_GW, Zn, O and H, at 450 eV, in a periodic amorphous cell of about 72 metal atoms, made self-consistent at the one k-point (¼, ¼, ¼). Each run begins with a rough one in PBEsol, which in a charged cell gives a BRMIX warning, as it starts from neutral atoms. Every run is a single point at a structure that r²SCAN relaxed in our DFT code, in a cell that a learned potential had quenched. A defect's structure is a minimum from a search about one site. It needn't be the lowest there, nor its charge the stable one. The cell has one defect for about 100 O, and a uniform background cancels any charge. Its O are matched to the perfect film's by the least movement, which also names any vacant site, and a distance from the defect is from the nearest of that site and its H. r²SCAN and LAK are meta-GGAs, and HSE06 is a screened hybrid. A shift is a core electron's binding energy, as XPS sees it, less its element's mean in the perfect cell. An initial-state shift has no hole, and is that of the depth of r²SCAN's 1s level, for the metals too. A shift with the hole comes from the cost in total energy of taking an electron from one atom's O 1s, In 3d, Ga 2p or Zn 2p shell and out of the cell, while the valence electrons relax, without spin, and the atoms and the other core electrons are held. That cost less the 1s level's depth is set against its mean over eight O, or two atoms of that metal, drawn at random from the perfect cell, and the difference is added to the initial-state shift. A defect's cell is aligned with the perfect one on the levels of the half of the atoms that lie furthest from the defect. The atoms described are any hydroxyl's O, the nearest metal to any H on metal and, where electrons are trapped, the nearby metal or pair of metals whose spheres gain most s electrons in r²SCAN. Beside an H, those must also match the metals that hold the electrons in our DFT code. If that leaves no O or no metal, the most changed one is added, which is that within 4 Å whose 1s level the defect moves most, up or down. In, Ga and Zn count as bonded to O within 2.65, 2.35 and 2.5 Å, and to H within 2.45, 2.2 and 2.25, and H to O within 1.3.", "film's_making": "The film is modelled by 8 cubic, periodic and stoichiometric cells of 168 atoms, with no surface and no hydrogen of their own. A learned potential cooled each from a melt, at 10 K/ps from 1,900 to 700 K, at no pressure. r²SCAN relaxed the cells to zero pressure, though a cube keeps a shear stress of about 1 GPa, and aged them: it put a vacancy (neutral, and +2) or a proton at each O, or a hydride beside each metal atom, relaxed, undid that and relaxed again, and kept any form that was over 0.04 eV lower with no O–O or metal–metal bond. A wider search can still find lower ones. A sputtered or ALD film isn't made so, and its structure may differ.", "known_errors": "An initial-state shift can have the wrong sign beside a defect: in our first 450 or so defects, r²SCAN's hole added 0.4 to 1.0 eV at a hydroxyl, and took 0.3 to 1.0 eV from a metal with trapped electrons, 0.2 ± 0.1 from a hydride's metal and 0.1 ± 0.2 from an O beside a vacancy. Beside a charged defect that was alone, with no free carriers, the shifts would be roughly 0.2 eV higher for each positive charge and lower for each negative one, which can be 100% of them, and that isn't added. The few drawn atoms leave the zero of the shifts with a hole unsure by about 0.04 eV, or 8% of a shift of 0.5 eV. In five defects' cells, a cutoff of 600 eV or four k-points moved r²SCAN's shifts by at most 0.01 eV, or 2% of their mean size. Between gases, such shifts were within about 5% of those of PySCF with all electrons, though each metal had only two or three gases. No larger cell was tried, and no second code has repeated a film.", "lab_check": "Against hydroxyls' measured O 1s shifts in eight crystalline hydroxides and oxyhydroxides, r²SCAN's were 14% (0.16 eV) off on average, mostly too small, which passes our bar of 25%. LAK's and HSE06's were 12% off. In amorphous InGaZnO₄, ZnGa₂O₄ and ZnAl₂O₄, seven separations of O 1s from a metal's line, less the same in that metal's own oxide, were 92% (0.23 eV) off in r²SCAN, which misses that bar, though the sources themselves scatter by 0.1 to 0.3 eV. The shifts of metal–metal bonds in GaSe and InSe had the right sign and were 33% too small, but are too few for a test. No shift at a vacancy or a hydride was checked.", "series": "XPS shifts: added H atoms in amorphous In–Ga–Zn oxide (In:Ga:Zn = 1:3:2)", "cell": {"name": "cell 8, site 142", "atoms_with_no_defect": "In12 Ga36 Zn24 O96", "side_Å": 12.84, "film's_density_g/cm³": 5.48}, "charge": "−1", "hydrogen_is": "a hydroxyl", "atoms_within_4_Å_of_the_defect_or_described_below,_by_their_numbers_in_this_cell,_xyz_in_Å": "H 168: 0.00 0.00 0.00; O 154: 0.20 0.52 -0.80; O 114: -1.83 0.50 1.17; O 81: 0.02 -2.14 0.62; Ga 14: -0.90 2.16 -0.63; O 119: 1.39 -0.06 2.19; Ga 16: 2.26 0.37 -1.38; Ga 15: -2.43 -1.04 0.38; Zn 68: -0.52 0.18 2.65; O 96: -0.04 2.56 0.98; Zn 58: 1.88 -1.63 1.17; In 7: -0.65 -0.31 -2.72; O 109: -2.21 -1.07 -1.48; O 140: 2.57 -1.33 -0.67; O 142: 2.75 1.63 -0.04; Zn 54: 0.22 -3.08 -0.94; O 123: 1.40 0.04 -2.97; Ga 42: 1.78 2.74 1.00; O 103: 0.18 3.33 -1.74; O 130: -1.27 -1.57 3.21; O 146: -2.65 -2.92 0.62; In 6: -3.42 2.24 -1.57", "about_this_form": ["Its H is bonded as at charge +1, and metals nearby trap the two further electrons. Except in Ga-rich films with no In, such forms nearly always lie over their site's form at +1 in HSE06, even with the Fermi level at the conduction edge.", "The film doesn't go back once this defect is undone, so its changes include a lasting rearrangement."], "atoms": [{"line": "O 1s of atom 154", "is": "a hydroxyl's O", "neighbours_(and_how_many_O_each_metal_has)": "Ga at 1.98 Å (3 O), Ga at 2.14 Å (5 O), In at 2.26 Å (5 O); H at 0.973 Å", "from_the_defect_Å": 0.97, "in_the_perfect_film": "Ga at 1.78 Å (4 O), In at 2.04 Å (5 O), In at 2.13 Å (5 O)", "moved_from_there_Å": 2.51, "initial-state_shift_in_r²SCAN_eV": 1.13, "of_which_the_change_from_the_perfect_film_eV": 1.67, "shift_with_the_hole_eV": {"r²SCAN": 1.54, "LAK": 1.67, "HSE06": 1.58}}, {"line": "Ga 2p of atom 14", "is": "a metal with a share of the trapped electrons", "neighbours": "O at 1.87, 1.94 and 1.98 Å; nearest metal In at 2.69 Å", "from_the_defect_Å": 2.42, "in_the_perfect_film": "O at 1.78, 1.83, 1.84 and 1.88 Å; nearest metal In at 2.92 Å", "moved_from_there_Å": 0.61, "s_electrons_gained_in_r²SCAN": 0.11, "initial-state_shift_in_r²SCAN_eV": 0.36, "of_which_the_change_from_the_perfect_film_eV": 0.38, "shift_with_the_hole_eV": {"r²SCAN": -0.09, "LAK": -0.09, "HSE06": -0.08}}, {"line": "In 3d of atom 6", "is": "a metal with a share of the trapped electrons", "neighbours": "O at 2.20, 2.23, 2.25 and 2.27 Å; nearest metal Ga at 2.69 Å", "from_the_defect_Å": 4.38, "in_the_perfect_film": "O at 2.04, 2.12, 2.13, 2.16 and 2.18 Å; nearest metal Ga at 3.00 Å", "moved_from_there_Å": 0.44, "s_electrons_gained_in_r²SCAN": 0.09, "initial-state_shift_in_r²SCAN_eV": 0.45, "of_which_the_change_from_the_perfect_film_eV": 0.66, "shift_with_the_hole_eV": {"r²SCAN": 0.03, "LAK": 0.02, "HSE06": -0.02}}], "other_atoms_within_4_Å": {"columns": "the atom (and its neighbours), its distance from the defect in Å, its initial-state shift in r²SCAN, and the change in that from the perfect film, in eV", "rows": ["O 114 (InGaZn) 2.22 -0.33 0.23", "O 81 (InZn2) 2.23 -0.05 0.20", "O 119 (GaZn2) 2.60 -0.31 -0.05", "Ga 16 (5 O, was 4 O) 2.67 -0.10 -0.37", "Ga 15 (4 O) 2.67 0.26 0.07", "Zn 68 (4 O) 2.70 -0.33 0.08", "O 96 (Ga3) 2.74 0.12 -0.45", "Zn 58 (4 O) 2.75 -0.39 0.03", "In 7 (5 O) 2.82 0.26 0.15", "O 109 (InGa2) 2.86 0.23 0.03", "O 140 (Ga2Zn) 2.97 -0.13 -0.29", "O 142 (Ga3) 3.20 0.43 -0.58", "Zn 54 (3 O) 3.23 0.99 0.23", "O 123 (InGaZn, was InGa2) 3.28 -0.45 -0.78", "Ga 42 (4 O) 3.42 0.25 -0.30", "O 103 (Ga2Zn) 3.76 0.08 -0.05", "O 130 (InZn2) 3.79 -0.84 0.14", "O 146 (In2GaZn) 4.00 0.30 0.07"]}, "initial-state_shifts_in_r²SCAN_of_the_cell's_95_O_other_than_a_hydroxyl's": {"mean_change_from_the_perfect_film_of_the_11_within_4_Å_eV": -0.14, "greatest_eV": {"here": 1.04, "at_the_same_sites_in_the_perfect_film": 1.01}, "number_over_+0.8_eV": {"here": 3, "at_the_same_sites_in_the_perfect_film": 2}}, "rough_addition_to_the_shifts_beside_the_defect_if_it_were_alone,_with_no_background_or_free_carriers,_as_a_point_charge_in_the_film's_calculated_static_permittivity_eV": -0.23, "mean_seconds_for_one_hole_on_16_vCPUs,_with_the_last_two_starting_from_r²SCAN's_orbitals": {"the start in PBEsol": 221, "r²SCAN": 372, "LAK": 397, "HSE06": 2233}, "run_times": ["r²SCAN ground state, with core levels and field gradients, in VASP, 2 runs (168 to 169 atoms): 898 to 1,010 s each on 16 vCPUs (AMD EPYC, Intel Xeon).", "single points with a core hole in r²SCAN, then LAK, then HSE06, in VASP, 3 runs (169 atoms): 3,096 to 3,393 s each on 16 vCPUs (AMD EPYC, Intel Xeon).", "LAK ground state, with core levels and field gradients, in VASP (169 atoms): 886 s on 16 vCPUs (Intel Xeon).", "HSE06 ground state, with core levels and field gradients, in VASP (169 atoms): 3,257 s on 16 vCPUs (Intel Xeon)."]}